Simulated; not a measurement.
{"material": "amorphous Zn₆₅Zr₂₈Ga₇ oxide", "nominal_atomic_percent": {"Ga": 3.02, "O": 56.8, "Zn": 28.08, "Zr": 12.1}, "how_its_cells_were_made": "The learned potential PET-MAD-S 1.6 cooled 6 melts of about 102 atoms (starting temperature 3300 to 3800 K) at 73 to 83 K/ps, with its pressure corrected to DFT's, to 45% of their starting temperature, and then to 300 K in a few ps. VASP, in r²SCAN+rVV10 without spin, then relaxed each glass's atoms and volume at 0 K. Springs kept the hot anions from pairing. So fast a quench leaves more disorder than a real glass has, and the composition may really crystallise or unmix.", "cell": "Number 3 of 6. One cell's values scatter about the glass's.", "atoms_in_the_cell": {"Ga": 4, "O": 58, "Zn": 28, "Zr": 12}, "structure": {"method": "A learned potential's quench, last relaxed in r²SCAN+rVV10 by our DFT code.", "cubic_cell_side_angstrom": 10.715, "positions_angstrom": {"Ga": [[9.91, 7.86, 2.38], [6.91, 4.31, 8.68], [8.94, 10.16, 7.61], [1.86, 3.86, 3.89]], "O": [[8.61, 2.11, 1.69], [9.08, 2.28, 5.87], [8.12, 7.76, 2.77], [8.23, 10.49, 0.06], [5.27, 5.02, 4.88], [0.61, 1.08, 0.24], [5.88, 8.64, 4.52], [6.24, 5.54, 10.01], [10.67, 0.65, 3.25], [6.86, 2.51, 4.28], [5.34, 3.21, 2.07], [4.64, 7.9, 9.69], [3.21, 10.46, 4.59], [1.99, 9.29, 9.67], [1.27, 1.35, 5.73], [7.24, 9.2, 8.2], [3.29, 5.38, 10.68], [2.39, 4.09, 5.68], [5.29, 5.96, 1.83], [3.49, 7.57, 4.34], [10.31, 0.65, 8.1], [5.5, 7.13, 7.04], [4.78, 4.23, 8.12], [8.68, 3.69, 9.35], [10.71, 3.89, 3.86], [8.03, 7.55, 5.77], [10.4, 9.11, 1.06], [9.87, 8.58, 8.4], [10.62, 3.98, 7.38], [2.91, 10.52, 1.94], [2.63, 2.39, 3.13], [5.39, 0.47, 2.79], [7.75, 1.06, 7.91], [2.31, 3.37, 8.72], [4.99, 0.45, 9.57], [4.11, 9.44, 7.14], [7.18, 3.93, 6.84], [7.87, 4.64, 1.69], [9.41, 9.83, 5.78], [7.73, 6.07, 7.99], [2.37, 7.6, 1.46], [3.6, 2.61, 0.15], [8.08, 5.1, 4.56], [10.49, 6.22, 1.88], [6.15, 2.96, 9.93], [7.63, 7.76, 0.01], [4.89, 2.01, 6.76], [6.92, 10.65, 5.57], [0.57, 6.36, 9.63], [2.65, 0.89, 8.22], [0.35, 8.3, 3.72], [2.53, 6.58, 7.58], [8.19, 10.33, 2.81], [10.43, 6.26, 6.02], [2.4, 5.31, 2.89], [5.33, 8.77, 1.66], [1.4, 8.92, 6.69], [0.43, 4.05, 0.52]], "Zn": [[1.45, 2.68, 7.1], [9.32, 2.31, 8.06], [7.17, 1.28, 2.88], [7.27, 6.47, 1.49], [4.26, 7.4, 0.79], [1.6, 2.71, 10.5], [4.26, 5.91, 3.5], [1.73, 9.39, 0.89], [10.17, 0.86, 5.13], [4.33, 3.87, 6.17], [1.32, 5.44, 6.67], [9.21, 7.11, 7.34], [3.69, 7.59, 6.36], [3.24, 5.25, 8.73], [9.23, 8.76, 10.2], [3.88, 9.61, 9.17], [1.8, 0.61, 3.56], [5.94, 9.32, 6.63], [1.01, 0.2, 9.24], [7.84, 3.14, 0.32], [0.0, 8.27, 5.57], [6.87, 0.26, 9.47], [1.84, 7.18, 3.4], [1.22, 7.92, 8.49], [9.77, 4.33, 2.1], [6.75, 4.14, 3.3], [7.14, 9.31, 1.34], [10.31, 4.72, 9.3]], "Zr": [[7.83, 9.11, 4.46], [9.79, 0.51, 1.46], [6.87, 1.87, 6.12], [4.43, 9.35, 3.34], [6.79, 5.91, 6.02], [4.22, 2.19, 8.76], [2.5, 10.53, 6.46], [4.0, 1.6, 1.92], [5.0, 4.37, 0.47], [1.4, 5.89, 0.7], [6.43, 7.42, 9.04], [9.56, 4.22, 5.47]]}}, "density": {"method": "The volume that VASP's r²SCAN+rVV10 gave after the learned potential's quench.", "known_error": "It was 4% from the measured density (root mean square) in 45 oxide glasses and dense films.", "g_per_cm3": 5.58}, "thermal_conductivity": {"method": "Calculated by the harmonic theory of Allen and Feldman, in r²SCAN+rVV10 without spin, by our plane-wave PAW DFT code. That relaxed the cell's atoms again at its volume, to 0.003 eV/Å, and found its force constants by perturbation theory, at 500 eV and Γ. They were interpolated to 4×4×4 wavevectors, with the long-ranged forces of the Born charges. A mode's diffusivity sums its couplings to the others by the heat flux, and we gave that sum's delta function a Gaussian's standard deviation of 0.96 meV, which is four spacings of the lower half of the modes. The modes have Bose–Einstein statistics, and the structure is frozen at every temperature. Anharmonicity, the long free paths of sound waves, any electrons' heat and a film's interfaces are left out.", "known_error": "It usually reads low, and it failed its check on films. For about 55 bulk oxide glasses at room temperature, it gave a median 0.8 of the measured value, and 0.65 to 1.1 for eight in ten. About a quarter of those were measured as diffusivities, which we multiplied by our own heat capacities. For 19 oxide and nitride films the median was 0.8 too, but that range was 0.5 to 1.6, and it predicted the changes between one laboratory's films no better than assuming none. In–Zn and In–Ga–Zn oxides read 0.45 to 0.75, and no oxide of Hf or Zr could be checked. Other temperatures are nearly unchecked, and the cold values can be much lower still, as Si₃N₄'s was at 100 K.", "cautions": ["Some of these results are doubtful; see the notes after them."], "at_300_k_w_per_m_k": 0.89, "along_x_y_and_z_at_300_k_w_per_m_k": [0.887, 0.915, 0.869], "by_temperature_w_per_m_k": {"100 K": 0.5, "150 K": 0.659, "200 K": 0.767, "250 K": 0.84, "300 K": 0.89, "400 K": 0.951, "500 K": 0.985, "600 K": 1.0}, "notes_on_the_results": {"cautions": ["In this cell, the Bragg reflections are near or over our limit for a glass, so there may be some crystalline order."]}}, "dielectric_response": {"method": "Perturbation theory in r²SCAN+rVV10 by our DFT code, on a shifted 2×2×2 mesh, with the ions' part from the harmonic modes at Γ. One soft mode can dominate that part in a cell.", "known_error": "These weren't themselves checked against measurements. In 356 oxide cells both constants were a median 2% above those of a method in VASP, whose static constant erred by about 25% against measured oxides. That one was 1.6 to 1.8 times too high for five of nine films with much La or Zr, and only 0.4 to 0.6 of the four highest measured constants, those of Nb₂O₅, SrTa₂O₆, LaLuO₃ and a bismuth borate.", "electronic_dielectric_constant": 4.25, "static_dielectric_constant": 16.7, "mean_born_charges_e": {"Ga": 3.05, "O": -2.3, "Zn": 2.17, "Zr": 5.02}}, "run_times": ["r²SCAN+rVV10 relaxation, perturbation theory with a field and Allen–Feldman sums in our DFT code (102 atoms): 613 s on 16 vCPUs (AMD EPYC)."]}